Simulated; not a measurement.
{"series": "Exchange of hydroxide, oxide or water for C₃H₄O₄, to give M(VI) with 2 × malonate, at a net charge of 0", "what_changes": "the element M", "about": "These values are gathered from the members' own records, and the series may have further members that aren't given here. A pair of members is compared in the methods that have both. The methods disagree on it if two put it in opposite orders, each by more than any stated margin, and it's otherwise too close to tell if one is within that margin. Signs are counted likewise. A percentage is null where the mean size is within the margin. Agreement between methods doesn't show that they're right.", "quantities": [{"quantity": "log₁₀ K of exchange, with 12 outer waters", "methods_and_checks": ["Single points in def2-TZVPD and SMD water, with any CCSD(T) in a local approximation (DLPNO) and near its basis limit, on B3LYP-D4's structures and vibrations of the lowest forms that a learned potential proposed, at 25 °C. Any CCSD(T) has ωB97M-V's outer waters. All methods share their arrangements, which scatter by about 6 kJ/mol a solute, so small differences between members may be chance. We found too few measured constants of this sort to check it. As a rough guide, this is the check of our binding constants. Against 553 binding constants that were measured, or follow from measured constants, ωB97M-V's values with 12 outer waters were 2.5 powers of ten off on average (50% of their mean size), with a mean error of +1.8."], "members": [{"member": "Mo", "note": "[MoO₂(C₃H₃O₄)(OH)(H₂O)] + C₃H₄O₄ ⇌ [MoO₂(C₃H₃O₄)₂(H₂O)] + H₂O. Its record lists a doubt.", "ωB97M-V": 1.0, "PBE0-D3(BJ)": -1.1, "r²SCAN-D4": -1.3}, {"member": "W", "note": "[WO₂(C₃H₃O₄)(OH)(H₂O)] + C₃H₄O₄ ⇌ [WO₂(C₃H₃O₄)₂(H₂O)] + H₂O. Its record lists a doubt.", "ωB97M-V": -0.5, "PBE0-D3(BJ)": -1.1, "r²SCAN-D4": -1.2}], "agreement": {"margin": 0.5, "all methods": {"on_each_member's_sign": {"agree": 0, "disagree": 1, "too_close_to_tell": 1}, "on_each_pair's_order": {"agree": 0, "disagree": 0, "too_close_to_tell": 1}}, "PBE0-D3(BJ) against ωB97M-V": {"on_each_member's_sign": {"agree": 0, "disagree": 1, "too_close_to_tell": 1}, "on_each_pair's_order": {"agree": 0, "disagree": 0, "too_close_to_tell": 1}, "mean_difference": -1.35, "mean_absolute_difference_as_percent_of_the_mean_size": 180.0, "mean_absolute_difference_in_changes_between_members_as_percent_of_their_mean_size": 100.0}, "r²SCAN-D4 against ωB97M-V": {"on_each_member's_sign": {"agree": 0, "disagree": 1, "too_close_to_tell": 1}, "on_each_pair's_order": {"agree": 0, "disagree": 0, "too_close_to_tell": 1}, "mean_difference": -1.5, "mean_absolute_difference_as_percent_of_the_mean_size": 200.0, "mean_absolute_difference_in_changes_between_members_as_percent_of_their_mean_size": 106.7}}}, {"quantity": "log₁₀ K of exchange, with no outer waters", "methods_and_checks": ["Single points in def2-TZVPD and SMD water, with any CCSD(T) in a local approximation (DLPNO) and near its basis limit, on B3LYP-D4's structures and vibrations of the lowest forms that a learned potential proposed, at 25 °C. Each species' form was chosen by ωB97M-V, allowing for outer waters, and so needn't be its lowest without them, or in another method. We found too few measured constants of this sort to check it. As a rough guide, this is the check of our binding constants. Against 553 binding constants that were measured, or follow from measured constants, ωB97M-V's values with no outer waters were 9.3 powers of ten off on average (185% of their mean size), with a mean error of +9.3."], "members": [{"member": "Mo", "note": "[MoO₂(C₃H₃O₄)(OH)(H₂O)] + C₃H₄O₄ ⇌ [MoO₂(C₃H₃O₄)₂(H₂O)] + H₂O. Its record lists a doubt.", "ωB97M-V": -2.0, "PBE0-D3(BJ)": -1.4, "r²SCAN-D4": -1.7, "LC-ωPBE-D3(BJ)": -1.3}, {"member": "W", "note": "[WO₂(C₃H₃O₄)(OH)(H₂O)] + C₃H₄O₄ ⇌ [WO₂(C₃H₃O₄)₂(H₂O)] + H₂O. Its record lists a doubt.", "ωB97M-V": -4.0, "PBE0-D3(BJ)": -4.1, "r²SCAN-D4": -4.0, "LC-ωPBE-D3(BJ)": -4.2}], "agreement": {"margin": 0.5, "all methods": {"on_each_member's_sign": {"agree": 2, "disagree": 0}, "on_each_pair's_order": {"agree": 1, "disagree": 0}}, "PBE0-D3(BJ) against ωB97M-V": {"on_each_member's_sign": {"agree": 2, "disagree": 0}, "on_each_pair's_order": {"agree": 1, "disagree": 0}, "mean_difference": 0.25, "mean_absolute_difference_as_percent_of_the_mean_size": 11.7, "mean_absolute_difference_in_changes_between_members_as_percent_of_their_mean_size": 35.0}, "r²SCAN-D4 against ωB97M-V": {"on_each_member's_sign": {"agree": 2, "disagree": 0}, "on_each_pair's_order": {"agree": 1, "disagree": 0}, "mean_difference": 0.15, "mean_absolute_difference_as_percent_of_the_mean_size": 5.0, "mean_absolute_difference_in_changes_between_members_as_percent_of_their_mean_size": 15.0}, "LC-ωPBE-D3(BJ) against ωB97M-V": {"on_each_member's_sign": {"agree": 2, "disagree": 0}, "on_each_pair's_order": {"agree": 1, "disagree": 0}, "mean_difference": 0.25, "mean_absolute_difference_as_percent_of_the_mean_size": 15.0, "mean_absolute_difference_in_changes_between_members_as_percent_of_their_mean_size": 45.0}}}, {"quantity": "the product's shortest bond from the centre to that ligand, in Å", "methods_and_checks": ["B3LYP-D4 in C-PCM water, with no outer waters. Each species' form was chosen by ωB97M-V, allowing for outer waters, and so needn't be its lowest without them, or in another method."], "members": [{"member": "Mo", "note": "In [MoO₂(C₃H₃O₄)₂(H₂O)].", "B3LYP-D4": 1.968}, {"member": "W", "note": "In [WO₂(C₃H₃O₄)₂(H₂O)].", "B3LYP-D4": 1.962}]}]}